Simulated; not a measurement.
{"formula": "NpPuN3", "space_group": "C2/m", "property": "orbital make-up of the electronic states", "method": {"name": "r²SCAN, with Löwdin's projections of the states", "program": "our DFT code", "known_error": "In our tests on 61 crystals, our DFT code and VASP agreed within 0.05 eV on a centre and 1 point on a share nine times in ten, but another choice of orbitals often changes a share by 10 to 60% of itself, and typically moves a centre by 0.1 eV, or by 0.3 for an early metal's d and 0.7 for a metal's p."}, "notes": ["Our DFT code projects the states on free atoms' orbitals, made orthogonal by Löwdin's method, and our own script averages over energy, so counts and shares are approximate.", "A shell's centre is the mean energy of the middle 80% of its filled states, over all its element's atoms, and its marks are the means around their 10% and 90% points. Its count includes its share of the bonds, so a formally empty shell has one too.", "What a shell has below the lowest energy that is counted, as in the 2s bands of N, O and F, is left out, so its count can be short.", "Energies are from the Fermi level, and states are counted down to −12 eV. A shell may have gaps between its marks, so its centre is a mean and needn't be a level. Weight in a distant band can pull a mark far out, and the centre too.", "In reality the 5f states of Np and Pu are much changed by spin–orbit coupling and by correlation, which are left out, so their figures are only a rough guide.", "Densities of states are of both spins, and are converged to about 5%, except beside narrow peaks and in dips. Those at the Fermi level are averaged over about 0.1 eV, so beside a steep edge they take in its tail.", "The rest of the states lies in shells that aren't named, such as most elements' outer s, or in no orbital, as between the atoms. Most metals' empty p shells aren't projected on, so their neighbours' counts and shares take in part of that weight.", "The d shells of Np and Pu are wide enough to take in part of the neighbours' states, so their weight in the filled states and at the Fermi level can be too high.", "The remaining notes are on the crystal's structure and ground state.", "A partly filled 5f shell has several states in r²SCAN, and a calculation can end in one that is up to 0.1 eV per atom above the lowest, with another gap and another ranking of the magnetic orders. In our tests, r²SCAN's volumes for metals with moments on uranium, plutonium or americium ran from 6% too small to 15% too large.", "The ground state's moments on neptunium and plutonium are the spins alone, without the orbital moments that spin–orbit coupling brings. The real moments on neptunium and plutonium, and their order, may be quite different, and in many such metals they vanish.", "DFT can miss strong correlation in the 5f bands of neptunium and plutonium, so the real states at the Fermi level may be quite different.", "r²SCAN can give a metal moments that are too large, or that the real one lacks, and can choose the wrong order."], "structure": {"cell": {"a": 12.167, "b": 3.877, "c": 6.531, "beta": 96.91}, "sites": [["Np", "4i", 0.1301, 0, 0.4065], ["Pu", "4i", 0.3641, 0, 0.1306], ["N", "4i", 0.058, 0, 0.6945], ["N", "4i", 0.1782, 0, 0.1007], ["N", "4i", 0.3206, 0, 0.464]], "relaxed_in": "r²SCAN", "starting_structure": "a calculated one from the Alexandria database"}, "values": {"filled_shells": {"Np 6d": {"electrons_per_atom": 1.8, "centre_eV": -3.93, "lower_mark_eV": -5.1, "upper_mark_eV": -1.9}, "Np 5f": {"electrons_per_atom": 3.7, "centre_eV": -1.7, "lower_mark_eV": -3.6, "upper_mark_eV": -0.5}, "Pu 6d": {"electrons_per_atom": 1.6, "centre_eV": -3.47, "lower_mark_eV": -4.9, "upper_mark_eV": -1.6}, "Pu 5f": {"electrons_per_atom": 5.0, "centre_eV": -1.69, "lower_mark_eV": -3.1, "upper_mark_eV": -0.7}, "N 2p": {"electrons_per_atom": 3.6, "centre_eV": -3.25, "lower_mark_eV": -4.7, "upper_mark_eV": -1.7}}, "states_at_the_fermi_level_per_eV_per_atom": 0.43, "mean_states_per_eV_per_atom_in_ranges_from_the_fermi_level": {"−1.5 to 0 eV": 0.7, "−0.3 to 0 eV": 0.4, "0 to 0.3 eV": 0.89, "0 to 1.5 eV": 1.13}, "shares_at_the_fermi_level_percent": {"Pu 5f": 59, "Np 5f": 26, "N 2p": 5, "Pu 6d": 4, "Np 6d": 4, "the rest": 2}, "states_at_the_fermi_level_per_eV_per_atom_of_its_element": {"Np 6d": 0.092, "Np 5f": 0.55, "Pu 6d": 0.094, "Pu 5f": 1.26, "N 2p": 0.034}}, "ground_state": {"method": "r²SCAN", "program": "our DFT code", "energy_above_hull_meV_per_atom": 88, "magnetic_order": "ferromagnetic"}, "notes_on_the_results": {"notes": ["Within 1.5 eV of the Fermi level the density of states, per eV and atom and averaged over about 0.1 eV, is highest (2.20) at +1.30 eV. Within 1.5 eV of the Fermi level it is lowest (0.20) at −0.35 eV."]}, "run_times": {"this_property": ["Our DFT code, r²SCAN single point with density of states (10 atoms, 600 k-points, 3,240-point k-mesh for the density of states, spin-polarised): 3.9 min on 16 vCPUs (Intel Xeon)."]}}